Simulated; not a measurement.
{"formula": "NbRhGe", "space_group": "F-43m", "property": "point defect", "of": {"defect": "As on Ge's site"}, "method": {"name": "HSE06 supercell at one k-point, with the atoms held where r²SCAN left them after a search in PBEsol, and corrected for its size", "program": "VASP 6.6.1, with our DFT code for the band gap and the permittivities, and pydefect 0.10.1 for the correction"}, "notes": ["Charges from +1 to −1 were calculated, in a supercell of 48 atoms whose images lie 10.3 Å apart. There, at one mean-value k-point, away from Γ, VASP relaxed ten defect structures with PBEsol, and then, with r²SCAN, the best at each charge that the defect held. A relaxation stops, often at its first step in the second functional, once it is predicted to gain under 4 meV more in the first or 8 meV in the second, and that gain is counted. One that runs out of steps may have up to 50 meV left. The size correction (after Kumagai and Oba) uses a static permittivity of 29.", "Only the nearest neighbours are listed, so longer bonds may be left out.", "A shallow level's depth isn't the hybrid's own, since the model takes its mass and permittivity from the study in r²SCAN.", "The remaining notes are on the crystal's structure and ground state.", "In an intermetallic compound, boride, carbide or silicide of a transition metal, the gap in r²SCAN can be too wide as well as too narrow."], "caution": "Some of these results are doubtful; see the notes after them.", "structure": {"cell": {"a": 5.94}, "sites": [["Nb", "4a", 0, 0, 0], ["Rh", "4c", 0.25, 0.25, 0.25], ["Ge", "4b", 0.5, 0.5, 0.5]], "relaxed_in": "r²SCAN", "starting_structure": "a guess, made by putting other elements into a known structure and scaling its cell"}, "values": {"host_band_gap_eV": 1.34, "stable_charges": [1, 0], "further_charges_may_be_stable": true, "transition_levels": [{"charges": "+1/0", "above_valence_band_eV": 1.34, "below_conduction_band_eV": 0.0, "kind": "shallow donor"}]}, "ground_state": {"method": "r²SCAN", "program": "our DFT code", "energy_above_hull_meV_per_atom": 7, "magnetic_order": "none"}, "notes_on_the_results": {"notes": ["VASP then ran HSE06 on two of the defect's structures and on the perfect cell, with the atoms held. Those are the states that were stable in r²SCAN or might become so, and the hybrid hasn't tested any other charge. The valence-band top is the perfect cell's highest level, moved by r²SCAN's step from its k-point to the true top, and the gap of 1.3 eV is HSE06's by our DFT code.", "As the Fermi level rises through the gap, the defect's charge goes from +1 to 0. (+1/0) is shallow: no deeper state of its electron was found, and a hydrogen-like model with a calculated band mass of 0.24 free-electron masses binds it by under 0.01 eV. No negative state was found to be stable in the gap.", "Counting from the valence-band top, the study from r²SCAN's energies, in the same gap, has (+1/0) shallow, under 0.01 eV from the conduction-band bottom by a hydrogen-like model.", "At a charge of +1, it has 4 Rh at 2.55 Å and 6 Nb at 2.99 Å, where Ge had 4 Rh at 2.57 Å and 6 Nb at 2.97 Å.", "In HSE06 some of the charge is in a band at a charge of 0, so that state is left out.", "This method can miss carriers that trap themselves on low-spin Co in its oxides, so it may miss one on Rh here, and a shallow level may in truth be deep. At a charge of −1 the extra electrons spread widely from each of the search's usual starting structures that settled in PBEsol, whose conduction band lies too low. So four distorted starting structures were relaxed again at a k-point where that band lies 0.58 eV higher. None gave a settled structure with those electrons localised in the gap. A DX centre isn't ruled out.", "These further numbers aren't settled. A state at a charge of 0 isn't counted, since some of the charge is in a band. If it is counted, then by HSE06's own states, at +1 and 0, (+1/0) lies 0.15 eV inside the conduction band. The energy of so spread an electron depends on the cell. At its one k-point, the perfect crystal's lowest empty level lies 0.39 eV above the conduction-band bottom, and the electron gains up to 0.16 eV by exchange with itself.", "The remaining notes are on the crystal's structure and ground state.", "The crystal lies 7 meV per atom above another structure of this formula, one from the Materials Project in space group Pnma."], "on_the_method": {"known_error": "Twenty donors' levels were 0.13 eV from measured ones on average, but the eight deeper than 0.1 eV were 0.3 off and the worst 1.2."}}, "run_times": {"this_property": ["Our DFT code, r²SCAN single point (3 atoms, 6×6×6 k-mesh): 5 s on 4 vCPUs (Intel Xeon).", "Our DFT code, HSE06 single point with band energies (3 atoms, 7×7×7 k-mesh, bands at 3 k-points): 23 s on 16 vCPUs (Intel Xeon).", "Our DFT code, r²SCAN single point with band energies (3 atoms, 7×7×7 k-mesh, bands at 4 k-points): 6 s on 4 vCPUs (Intel Xeon).", "Our DFT code, r²SCAN DFPT Γ-point phonons, permittivity and Born charges with their ground state (3 atoms, 432 k-points, 1,024-point k-mesh for the density and further k-points of its own for the field's response): 32 s on 4 vCPUs (Intel Xeon).", "pydefect, finite-size charge corrections, 10 runs: 2 s each on 4 vCPUs (AMD EPYC), summing to 20 s.", "Its runs, timed or not, include those on the perfect crystal, and the semilocal search for the defect's structures."]}}